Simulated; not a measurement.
{"formula": "LiBC4N4", "space_group": "P-43m", "property": "vacancy", "of": {"defect": "C vacancy", "charge": 0}, "method": {"name": "r²SCAN supercell, relaxed in a fixed cell", "program": "dft", "known_error": "In 25 pure metals the vacancy's energy was 0.3 eV from the measured one on average and up to 1.1 eV off, and five vacancies other than O's in compounds with a gap were 0.2 to 1.1 eV too low; no alloy or metallic compound was checked, and of magnetic compounds only two oxides, whose O vacancies were 0.3 and 0.9 eV too high."}, "notes": ["It is in a supercell of 80 atoms that repeats every 11.0 Å.", "Only the neutral defect was calculated, though in a crystal with a gap a charged one may cost less.", "The remaining notes are on the crystal's structure and ground state.", "The gap in r²SCAN is typically 20 to 30% too narrow, by our tests."], "caution": "Some of these results are doubtful; see the notes after them.", "values": {"formation_energy_with_its_atom_put_in_its_element_eV": 0.43, "element_as": "graphite (space group P6_3/mmc)", "change_of_net_moment_muB": 0.0}, "structure": {"cell": {"a": 5.491}, "sites": [["Li", "1a", 0, 0, 0], ["B", "1b", 0.5, 0.5, 0.5], ["C", "4e", 0.3334, 0.3334, 0.3334], ["N", "4e", 0.2125, 0.2125, 0.2125]], "relaxed_in": "r²SCAN", "starting_structure": "a measured one from the Crystallography Open Database"}, "ground_state": {"method": "r²SCAN", "program": "dft", "energy_above_hull_meV_per_atom": 442, "magnetic_order": "none"}, "notes_on_the_results": {"notes": ["With no atom moved, it would take 7.91 eV in a run without spin, and perhaps far less with spin.", "Relaxing moves the nearest atom, N, by 1.01 Å outwards. That counts only the distance from the site, and the whole move is up to 3.17 Å. The distances that shorten by 0.4 Å or more, to under 3.6 Å, are 1 C–N from 3.59 to 1.28 Å, 1 B–N from 2.73 to 1.36 Å, 1 C–N from 3.59 to 2.45 Å, 1 N–N from 4.47 to 2.44 Å, 1 C–N from 3.59 to 2.61 Å, 1 C–N from 3.95 to 3.24 Å and 6 more, which may include new bonds. Further out, 1 B, 2 C and 2 N move by 0.6 to 0.9 Å.", "The crystal's gap in r²SCAN is 6.87 eV, and the vacancy leaves 2.0 electrons in it, about 2.2 eV above the valence band, and 2.0 electrons in it, about 2.6 eV above the valence band, and 2.0 empty states in it, about 5.7 eV above the valence band. Further filled levels lie up to about 0.2 eV above the valence band.", "A learned potential (PET-OMat) gave DFT its first guess. It also pushed the atoms around this vacancy to look for other minima, and the lowest that it reached in that way led DFT to the form that counts. Such a search can miss a still lower one. Also relaxed: the same site from the undistorted crystal, 2.18 eV higher (its largest move is N's 0.83 Å, its shortest new contact is B–N at 1.53 Å and its highest filled level lies about 0.8 eV above the valence band).", "The crystal lies above a mixture that has elemental C, so C's chemical potential in it may be above the element's, which would raise the energy by as much."]}, "run_times": {"this_property": ["The learned potential PET-OMat, relaxations of a supercell with a vacancy (79 atoms, 1 defect position): 4.5 min on 16 vCPUs (AMD EPYC).", "r²SCAN relaxation in a fixed cell, 4 runs (4 k-points): from 9 s (79 atoms, 8 steps) to 49 s (80 atoms, 8 steps) on 16 vCPUs, summing to 1.9 min.", "r²SCAN single point, 4 runs (79 atoms): from 10 s (4 k-points, spin-polarised) to 29 s (3×3×3 k-mesh) on 16 vCPUs, summing to 67 s.", "r²SCAN single point, 3 runs: from 7 s (10 atoms, 32 k-points) to 35 s (79 atoms, 4 k-points) on 4 vCPUs (Intel Xeon), summing to 54 s.", "Together these used 2.1 vCPU-hours.", "Its runs, timed or not, include those on the perfect crystal, but not any shared ones behind its element's energy."]}}